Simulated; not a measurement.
{"series": "Ru(tmm)* (tmm is trimethylenemethane, C4H6), on the clean faces of conductors", "what_changes": "the face", "about": "These values are gathered from the members' own records, and the series may have further members that aren't given here. A pair of members is compared in the methods that have both. The methods disagree on it if two put it in opposite orders, each by more than any stated margin, and it's otherwise too close to tell if one is within that margin. Signs are counted likewise. A percentage is null where the mean size is within the margin. Agreement between methods doesn't show that they're right.", "quantities": [{"quantity": "the energy of Ru(solid) + 4 CH4(g) → Ru(tmm)* + 5 H2(g), in eV", "methods_and_checks": ["Plane-wave PAW DFT. rev-vdW-DF2 made the structures and vibrations, from starts that learned potentials proposed, and r²SCAN+rVV10, optB88-vdW and RPBE are single points on those structures. optB88-vdW is close kin to rev-vdW-DF2, so their agreement shows little, and RPBE has no dispersion, so it binds large fragments too weakly. A star marks what is adsorbed. Each fragment is alone in its cell on a clean face, where a film that grows is crowded and rough. Energies are electronic, with no zero-point energy unless they say so. Against 9 binding energies of H, O and small molecules on Ru, Rh and Ir, derived from measurements, the mean absolute error was 0.33 eV (29% of the mean size) in rev-vdW-DF2, 0.49 (43%) in r²SCAN+rVV10, 0.33 (29%) in optB88-vdW and 0.29 (25%) in RPBE. In rev-vdW-DF2, all of them were too strong. RPBE's error is mostly that of NH₃ and two alkanes, which it binds too weakly or not at all. In rev-vdW-DF2, 7 differences between them of over 0.2 eV (0.61 on average) were 25% off, and 100% had the right sign. So rev-vdW-DF2 missed our pass mark (0.2 eV and 25%, with differences under 50% off and 85% right in sign). Trends between faces are barely tested. No measured case had a halogen, a precursor or a large ligand, or was on Mo or a compound. In all 26 whole reactions that were checked against tabulated enthalpies (of metal halides, carbonyls and RuO₄), all four methods put the way from the gaseous precursor to the film too far uphill, by a mean 1.6 to 1.9 eV a molecule (47% to 57% of the mean size). Their spread doesn't show this error, and how it's shared among the steps is unknown."], "members": [{"member": "CsCl-type RuSi(110)", "rev-vdW-DF2": 4.47, "r²SCAN+rVV10": 4.8, "optB88-vdW": 4.41, "RPBE": 5.71}, {"member": "Ru(0001)", "rev-vdW-DF2": 3.75, "r²SCAN+rVV10": 3.92, "optB88-vdW": 3.86, "RPBE": 5.45}, {"member": "Ru(10-11)", "rev-vdW-DF2": 2.92, "r²SCAN+rVV10": 3.07, "optB88-vdW": 2.96, "RPBE": 4.46}, {"member": "Ru(10-15)", "rev-vdW-DF2": 2.38, "r²SCAN+rVV10": 2.56, "optB88-vdW": 2.38, "RPBE": 3.79}, {"member": "RuAl(100)", "rev-vdW-DF2": 3.99, "r²SCAN+rVV10": 4.54, "optB88-vdW": 3.89, "RPBE": 4.8}, {"member": "RuAl(110)", "rev-vdW-DF2": 3.88, "r²SCAN+rVV10": 4.13, "optB88-vdW": 3.92, "RPBE": 5.25}], "agreement": {"margin": 0.05, "all methods but RPBE": {"on_each_member's_sign": {"agree": 6, "disagree": 0}, "on_each_pair's_order": {"agree": 13, "disagree": 0, "too_close_to_tell": 2}}, "all methods": {"on_each_member's_sign": {"agree": 6, "disagree": 0}, "on_each_pair's_order": {"agree": 12, "disagree": 3}}, "r²SCAN+rVV10 against rev-vdW-DF2": {"on_each_member's_sign": {"agree": 6, "disagree": 0}, "on_each_pair's_order": {"agree": 15, "disagree": 0}, "mean_difference": 0.272, "mean_absolute_difference_as_percent_of_the_mean_size": 7.6, "mean_absolute_difference_in_changes_between_members_as_percent_of_their_mean_size": 18.5}, "optB88-vdW against rev-vdW-DF2": {"on_each_member's_sign": {"agree": 6, "disagree": 0}, "on_each_pair's_order": {"agree": 13, "disagree": 0, "too_close_to_tell": 2}, "mean_difference": 0.005, "mean_absolute_difference_as_percent_of_the_mean_size": 1.6, "mean_absolute_difference_in_changes_between_members_as_percent_of_their_mean_size": 10.1}, "RPBE against rev-vdW-DF2": {"on_each_member's_sign": {"agree": 6, "disagree": 0}, "on_each_pair's_order": {"agree": 12, "disagree": 3}, "mean_difference": 1.34, "mean_absolute_difference_as_percent_of_the_mean_size": 37.7, "mean_absolute_difference_in_changes_between_members_as_percent_of_their_mean_size": 39.1}}}]}